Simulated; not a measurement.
{"formula": "CaLaGa3S7", "space_group": "P2_1", "property": "point defect", "of": {"defect": "N on S's site", "site": ["S", "2a", 0.2954, 0.623, 0.7284]}, "method": {"name": "HSE06 supercell at one k-point, with the atoms held where r²SCAN left them after a search in PBEsol, and corrected for its size", "program": "VASP 6.6.1, with our DFT code for the band gap and the permittivities, and pydefect 0.10.1 for the correction", "known_error": "Only two deep acceptors' levels were checked, which were 0.06 and 0.13 eV deeper than measured; it binds localised holes less deeply than our study in r²SCAN, by up to 2 eV in the widest gaps."}, "notes": ["Each charge's spin was chosen at a k-point that splits degenerate levels, and in PBEsol unless another came close there, so a higher one may be the true one. Only the nearest neighbours are listed, so longer bonds may be left out.", "The remaining notes are on the crystal's structure and ground state.", "The gap in r²SCAN is typically 20 to 30% too narrow, by our tests."], "caution": "Some of these results are doubtful; see the notes after them.", "values": {"host_band_gap_eV": 3.33, "stable_charges": [1, 0, -1], "further_charges_may_be_stable": true, "transition_levels": [{"charges": "+1/0", "above_valence_band_eV": 0.33, "below_conduction_band_eV": 3.0}, {"charges": "0/-1", "above_valence_band_eV": 0.44, "below_conduction_band_eV": 2.89}]}, "structure": {"cell": {"a": 6.238, "b": 9.572, "c": 9.63, "beta": 88.98}, "sites": [["Ca", "2a", 0.0386, 0, 0.4218], ["La", "2a", -0.0022, 0.2984, 0.1021], ["Ga", "2a", 0.4534, 0.4969, 0.8986], ["Ga", "2a", 0.4632, 0.7924, 0.5996], ["Ga", "2a", 0.5077, 0.1473, 0.7578], ["S", "2a", 0.184, 0.292, 0.3908], ["S", "2a", 0.1927, 0.0032, 0.1079], ["S", "2a", 0.276, 0.9823, 0.683], ["S", "2a", 0.2497, 0.5739, 0.0856], ["S", "2a", 0.2729, 0.2959, 0.8565], ["S", "2a", 0.2773, 0.7439, 0.4042], ["S", "2a", 0.2954, 0.623, 0.7284]], "relaxed_in": "r²SCAN", "starting_structure": "a calculated one from the Materials Project"}, "ground_state": {"method": "r²SCAN", "program": "our DFT code", "energy_above_hull_meV_per_atom": 13, "magnetic_order": "none"}, "notes_on_the_results": {"notes": ["Charges from +1 to −1 were calculated, in a supercell of 48 atoms whose images lie 11.4 Å apart. There, at one mean-value k-point, away from Γ, VASP relaxed twelve defect structures with PBEsol, and then, with r²SCAN, the best at each charge that the defect held. A relaxation stops, often at its first step in the second functional, once it is predicted to gain under 4 meV more in the first or 8 meV in the second, and that gain is counted. One that runs out of steps may have up to 50 meV left. The size correction (after Kumagai and Oba) uses a static permittivity of 10.6 to 15.1 by axis. Of three sites it is on the one that is lowest at a charge of −1, by 0.58 and 1.07 eV in PBEsol. Its other charges were started only there, and on another site its levels may differ. Of the seven sites that S has, only three were calculated.", "VASP then ran HSE06 on four of the defect's structures and on the perfect cell, with the atoms held. Those are the states that were stable in r²SCAN or might become so, and the hybrid hasn't tested any other charge. The valence-band top is the perfect cell's highest level, moved by r²SCAN's step from its k-point to the true top, and the gap of 3.3 eV is HSE06's by our DFT code.", "As the Fermi level rises through the gap, the defect's charge goes from +1 to 0, then −1. (+1/0) lies 0.33 eV above the valence-band top and 3.00 eV below the conduction-band bottom. (0/−1) lies 0.44 eV above the valence-band top and 2.89 eV below the conduction-band bottom.", "Counting from the valence-band top, the study from r²SCAN's energies, in the same gap, has (0/−1) at 0.61 eV. That study's energy at a charge of 0 isn't plain r²SCAN's, whose self-interaction tends to spread a carrier. The trapped hole's energy is taken from its orbital, as calculated in the same structure without that carrier.", "At a charge of −1, it has 2 Ga at 1.90 Å, 1 La at 2.39 Å and 1 Ca at 2.53 Å, where S had 2 Ga at 2.28 Å, 1 Ca at 2.82 Å and 1 La at 2.95 Å, and lies 0.4 Å off the site. At a charge of 0, with one unpaired electron and 55% of the atoms' spin on one S, it has 2 Ga at 1.89 Å, 1 La at 2.38 Å and 1 Ca at 2.53 Å, where S had 2 Ga at 2.28 Å, 1 Ca at 2.82 Å and 1 La at 2.95 Å, and lies 0.4 Å off the site. At a charge of +1, with two unpaired electrons and 54% of the atoms' spin on two S, it has 2 Ga at 1.89 Å, 1 La at 2.36 Å and 1 Ca at 2.51 Å, where S had 2 Ga at 2.28 Å, 1 Ca at 2.82 Å and 1 La at 2.95 Å, and lies 0.4 Å off the site.", "With self-interaction taken out, the study in r²SCAN traps a hole 0.61 eV from the valence-band top, at a charge of 0. Methods can differ by half an eV or more on such a carrier, even on one structure.", "Much of the conduction-band bottom lies on La, whose 4f levels r²SCAN misplaces, so the defect's levels are less sure than usual.", "No starting structure put a second hole into the first one's distortion, so a state with two may lie lower than any here, which would deepen its level or add one.", "The charge 0 is stable by only 0.05 eV, which is within this method's error, so it may not be stable at all. In the study in r²SCAN, the last hole at a charge of +1 is bound hardly more deeply, if at all, than one that traps itself in the perfect crystal, which gains 0.42 eV with its self-interaction avoided. So it may belong or pass to the host, and that charge may not be stable. HSE06 often makes so wide a gap too narrow, by a few tenths of an eV or, in the widest, by over 2 eV, so levels may lie further from one edge or both than is given, and one just inside the true gap may be missed."]}, "run_times": {"this_property": ["Our DFT code, r²SCAN single point (24 atoms, 16 k-points): 17 s on 4 vCPUs (AMD EPYC).", "Our DFT code, HSE06 single point (24 atoms, 16 k-points): 99 s on 32 vCPUs (AMD EPYC).", "Our DFT code, r²SCAN single point with band energies (24 atoms, 45 k-points, bands at 4 k-points): 13 s on 16 vCPUs (AMD EPYC).", "Our DFT code, r²SCAN DFPT Γ-point phonons, permittivity and Born charges with their ground state (24 atoms, 24 k-points, further k-points of its own for the field's response): 3.7 min on 16 vCPUs (AMD EPYC).", "pydefect, finite-size charge corrections, 22 runs: 2 to 3 s each on 4 vCPUs, summing to 47 s.", "Its runs, timed or not, include those on the perfect crystal, and the semilocal search for the defect's structures."]}}